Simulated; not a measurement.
{"series": "Loss of X from CrX as a radical, in the gas", "what_changes": "the ligand X", "about": "These values are gathered from the members' own records, and the series may have further members that aren't given here. A pair of members is compared in the methods that have both. The methods disagree on it if two put it in opposite orders, each by more than any stated margin, and it's otherwise too close to tell if one is within that margin. Signs are counted likewise. A percentage is null where the mean size is within the margin. Agreement between methods doesn't show that they're right.", "quantities": [{"quantity": "the reaction's enthalpy at 298 K, in kJ/mol", "methods_and_checks": ["Single points, in Gaussian bases, on PBE0-D3(BJ) structures, with shared vibrational and spin–orbit terms. CCSD(T) is in a triple-zeta basis, with MP2's correction to quadruple zeta. A member may never have been made. The check that follows covers only the members that are marked as within it. On 30 measured transition metals' bond enthalpies (nearly all to F, Cl or methyl, and none of them to Zr or Hf), ωB97M-V is off by a mean of 18 kJ/mol (4.8%), and passes the marks that were set beforehand."], "members": [{"member": "CrF (X = F)", "note": "It's within the check. CCSD(T) is unsure for CrF, whose T1 diagnostic is 0.062.", "ωB97M-V": 482.7, "PBE0-D3(BJ)": 462.7, "r²SCAN-D4": 483.4, "ωB97M(2)": 487.2, "CCSD(T)": 485.6}, {"member": "CrCl (X = Cl)", "note": "It's within the check. CCSD(T) is unsure for CrCl, whose T1 diagnostic is 0.110.", "ωB97M-V": 382.8, "PBE0-D3(BJ)": 368.3, "r²SCAN-D4": 376.2, "ωB97M(2)": 381.3, "CCSD(T)": 370.1}, {"member": "CrBr (X = Br)", "note": "It's within the check. The DFT code warned of CrBr in CCSD(T) (reference not lowest), so that method's value is less sure.", "ωB97M-V": 317.8, "PBE0-D3(BJ)": 312.5, "r²SCAN-D4": 318.7, "ωB97M(2)": 328.6, "CCSD(T)": 324.5}, {"member": "CrI (X = I)", "note": "It's within the check.", "ωB97M-V": 252.4, "PBE0-D3(BJ)": 249.7, "r²SCAN-D4": 248.7, "ωB97M(2)": 265.2, "CCSD(T)": 259.0}], "agreement": {"margin": 4.0, "all methods": {"on_each_member's_sign": {"agree": 4, "disagree": 0}, "on_each_pair's_order": {"agree": 6, "disagree": 0}}, "PBE0-D3(BJ) against ωB97M-V": {"on_each_member's_sign": {"agree": 4, "disagree": 0}, "on_each_pair's_order": {"agree": 6, "disagree": 0}, "mean_difference": -10.6, "mean_absolute_difference_as_percent_of_the_mean_size": 3.0, "mean_absolute_difference_in_changes_between_members_as_percent_of_their_mean_size": 8.1}, "r²SCAN-D4 against ωB97M-V": {"on_each_member's_sign": {"agree": 4, "disagree": 0}, "on_each_pair's_order": {"agree": 6, "disagree": 0}, "mean_difference": -2.18, "mean_absolute_difference_as_percent_of_the_mean_size": 0.8, "mean_absolute_difference_in_changes_between_members_as_percent_of_their_mean_size": 3.6}, "ωB97M(2) against ωB97M-V": {"on_each_member's_sign": {"agree": 4, "disagree": 0}, "on_each_pair's_order": {"agree": 6, "disagree": 0}, "mean_difference": 6.65, "mean_absolute_difference_as_percent_of_the_mean_size": 2.1, "mean_absolute_difference_in_changes_between_members_as_percent_of_their_mean_size": 6.5}, "CCSD(T) against ωB97M-V": {"on_each_member's_sign": {"agree": 4, "disagree": 0}, "on_each_pair's_order": {"agree": 6, "disagree": 0}, "mean_difference": 0.875, "mean_absolute_difference_as_percent_of_the_mean_size": 2.0, "mean_absolute_difference_in_changes_between_members_as_percent_of_their_mean_size": 8.2}}}, {"quantity": "the length of the bond that breaks, in Å", "methods_and_checks": ["Relaxed in PBE0-D3(BJ), in the DFT code. On 33 measured gas-phase bond lengths, PBE0-D3(BJ) is off by a mean of 0.009 Å (0.5%), and passes the marks that were set beforehand."], "members": [{"member": "CrF (X = F)", "PBE0-D3(BJ)": 1.78}, {"member": "CrCl (X = Cl)", "PBE0-D3(BJ)": 2.191}, {"member": "CrBr (X = Br)", "PBE0-D3(BJ)": 2.339}, {"member": "CrI (X = I)", "PBE0-D3(BJ)": 2.542}]}]}